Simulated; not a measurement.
{"formula": "Cs2RbKV2O7", "space_group": "C2/m", "property": "Bader charges", "method": {"name": "r²SCAN, with Bader's analysis of the density", "program": "our DFT code", "known_error": "In our tests on over 100 crystals, our DFT code's and VASP's mean charges of an element differed by 0.01 e in the median, and by about 0.3 e at most, in perchlorates, where our DFT code's match a calculation with all the electrons."}, "notes": ["Sites are numbered by element in the order of the structure's list, and are given only where an element's atoms differ by 0.05 e or more.", "A Bader charge is not an oxidation state: in a salt it's usually smaller, and in an alloy it also counts how the atoms share the space.", "Our own script averages the atoms' charges, and gives any maximum of the density on a bond between two like atoms of a non-metal or metalloid to those atoms.", "The remaining notes are on the crystal's structure and ground state.", "In a chromate or an alkali metal's vanadate, the gap in r²SCAN can be too wide, as four were by 15 to 23% in our tests."], "structure": {"cell": {"a": 10.876, "b": 6.374, "c": 7.635, "beta": 102.39}, "sites": [["Cs", "4i", 0.3233, 0, 0.2951], ["Rb", "2a", 0, 0, 0], ["K", "2c", 0, 0, 0.5], ["V", "4i", 0.3744, 0, 0.7991], ["O", "2b", 0, 0.5, 0], ["O", "4i", 0.2298, 0, 0.8447], ["O", "8j", 0.1045, 0.2834, 0.3179]], "relaxed_in": "r²SCAN", "starting_structure": "a calculated one from the Open Quantum Materials Database"}, "values": {"mean_charges_e": {"Cs": 0.86, "Rb": 0.87, "K": 0.88, "V": 2.21, "O": -1.13}, "charges_of_unlike_sites_e": {"O1": -1.22, "O2": -1.1, "O3": -1.12}, "mean_basin_volumes_Å3": {"Cs": 33.8, "Rb": 25.9, "K": 20.4, "V": 7.7, "O": 18.5}}, "ground_state": {"method": "r²SCAN", "program": "our DFT code", "energy_above_hull_meV_per_atom": 0, "magnetic_order": "none"}, "run_times": {"this_property": ["Our DFT code, r²SCAN single point with Bader charges (13 atoms, 144 k-points): 34 s on 4 vCPUs (Intel Xeon)."]}}